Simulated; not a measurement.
{"formula": "Sr3Ga3NbSi2O14", "space_group": "P321", "property": "spin–orbit splittings at the band edges", "method": {"name": "r²SCAN with spin–orbit coupling", "program": "dft", "known_error": "In our tests on 11 semiconductors with no atom heavier than tellurium, r²SCAN's split-off energies were typically 5% under the measured ones (in Carrier and Wei, arXiv:cond-mat/0403409), while its gaps are usually too narrow, and its spin splittings have had only one test against measurement (Sakano et al., arXiv:1205.3005)."}, "notes": ["The bands, and so the gap, were made self-consistent with spin–orbit coupling, with no atom moved.", "Coordinates of k are in the reciprocal axes of the conventional cell.", "The remaining notes are on the crystal's structure and ground state.", "In a wide-gap oxide of Ti, V, Nb, Ta, Mo or W, the gap in r²SCAN is typically 0 to 15% below the measured edge of absorption, by our tests."], "caution": "The crystal's structure or ground state is in some doubt; see the notes after the results.", "structure": {"cell": {"a": 8.3, "c": 5.081}, "sites": [["Sr", "3e", 0.4281, 0, 0], ["Ga", "3f", 0.746, 0, 0.5], ["Nb", "1a", 0, 0, 0], ["Si", "2d", "1/3", "2/3", 0.464], ["O", "2d", "1/3", "2/3", 0.7782], ["O", "6g", 0.0941, 0.2217, 0.7682], ["O", "6g", 0.1668, 0.6927, 0.3305]], "relaxed_in": "r²SCAN", "starting_structure": "a calculated one from the Materials Project"}, "values": {"r²SCAN_gap_without_the_coupling_eV": 4.23, "r²SCAN_gap_with_the_coupling_eV": 4.23, "valence_top_at": "near k = (0, 0, 0.33)", "conduction_bottom_at": "Γ", "valence_spin_splitting_meV": 12, "conduction_spin_splitting_meV": 0, "conduction_spin_splitting_coefficient_α_eV_Å": "under 0.05"}, "ground_state": {"method": "r²SCAN", "program": "dft", "energy_above_hull_meV_per_atom": 0, "magnetic_order": "none"}, "notes_on_the_results": {"notes": ["Without the coupling, neither edge is a threefold level that lies clear of the other bands, so no split-off energy is given.", "Spins at the valence edge: the band's two branches lie 12 meV apart, with their spins along [0 0 1]. The edge is a valley away from the k-points at which time reversal makes them meet, so it has no linear coefficient.", "Spins at the conduction edge: the band's two branches lie within 1 meV of each other. Near Γ they have no splitting that is linear in k, or one with a coefficient under 0.05 eV Å. The fit gives about 0.022, which is too small to be resolved here.", "The remaining notes are on the crystal's structure and ground state.", "Learned potentials relaxed some other structures of this formula and put them higher, and DFT didn't calculate them, so one may still be lower."]}, "run_times": {"this_property": ["r²SCAN+SOC single point with band energies (23 atoms, 36 k-points, with a search for the band edges over many further k-points): 68 s on 16 vCPUs (AMD EPYC)."]}}